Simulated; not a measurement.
{"formula": "LaAg5Al2", "space_group": "Immm", "property": "Bader charges", "method": {"name": "r²SCAN, with Bader's analysis of the density", "program": "our DFT code", "known_error": "In our tests on over 100 crystals, our DFT code's and VASP's mean charges of an element differed by 0.01 e in the median, and by about 0.3 e at most, in perchlorates, where our DFT code's match a calculation with all the electrons."}, "notes": ["Sites are numbered by element in the order of the structure's list, and are given only where an element's atoms differ by 0.05 e or more.", "A Bader charge is not an oxidation state: in a salt it's usually smaller, and in an alloy it also counts how the atoms share the space.", "Our own script averages the atoms' charges, and gives any maximum of the density on a bond between two like atoms of a non-metal or metalloid to those atoms.", "Electrons between the atoms, as in an electride, count as an atom's unless the density has a maximum there."], "structure": {"cell": {"a": 4.179, "b": 7.526, "c": 10.259}, "sites": [["La", "2a", 0, 0, 0], ["Ag", "2d", 0.5, 0, 0.5], ["Ag", "8l", 0, 0.1882, 0.3546], ["Al", "4j", 0.5, 0, 0.248]], "relaxed_in": "r²SCAN", "starting_structure": "a calculated one from the Alexandria database"}, "values": {"mean_charges_e": {"La": 1.53, "Ag": -0.71, "Al": 1.01}, "charges_of_unlike_sites_e": {"Ag1": -0.58, "Ag2": -0.74}, "mean_basin_volumes_Å3": {"La": 24.2, "Ag": 22.5, "Al": 12.2}}, "ground_state": {"method": "r²SCAN", "program": "our DFT code", "energy_above_hull_meV_per_atom": 91, "magnetic_order": "none"}, "run_times": {"this_property": ["Our DFT code, r²SCAN single point with Bader charges (8 atoms, 540 k-points): 39 s on 4 vCPUs (AMD EPYC)."]}}